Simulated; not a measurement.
{"formula": "CeRhGe3", "space_group": "I4mm", "property": "relaxed structure and formation energy", "method": {"name": "r²SCAN", "program": "dft", "known_error": "On alloys and other crystals with few anions or none in our tests, it missed measured formation enthalpies by 0.05 eV per atom and volumes by 1.5% on average."}, "notes": ["A learned potential took the relaxation's first steps, and DFT finished it. No distortion of lower symmetry was looked for, except any that an order of spins or orbitals brings, so the crystal may be unstable against one.", "The hull is built from a list of measured and predicted phases of these elements, in the same method. Most of those were relaxed by a learned potential and then loosely by DFT, which in a few left the potential's cell as it was.", "In our tests the cohesive energies of 22 transition metals missed by 0.4 eV per atom on average, and a compound carries its elements' errors in proportion.", "The states at the Fermi level are averaged over about 0.1 eV.", "A label such as Ge1 counts that element's sites, in the structure's order.", "The formation energy is relative to fcc Ce, fcc Rh and diamond Ge.", "Our list of phases has no other structure of this formula, so none was compared.", "r²SCAN leaves the 4f electron of trivalent Ce at the Fermi level, which can make an insulator a metal. A partly filled 4f shell has several states in r²SCAN, and a calculation can end in one that is up to 0.1 eV per atom above the lowest.", "r²SCAN can give a metal moments that are too large, or that the real one lacks, and can choose the wrong order.", "The moment on Ce is the spin alone, without the orbital moment, which opposes the spin and is usually larger."], "caution": "Some of these results are doubtful; see the notes after them.", "structure": {"cell": {"a": 4.404, "c": 10.053}, "sites": [["Ce", "2a", 0, 0, 0], ["Rh", "2a", 0, 0, 0.3389], ["Ge", "2a", 0, 0, 0.5771], ["Ge", "4b", 0, 0.5, 0.2358]], "relaxed_in": "r²SCAN", "before_relaxation": {"source": "a calculated one from the Materials Project", "space_group": "I4mm", "cell": {"a": 4.404, "c": 10.053}, "sites": [["Ce", "2a", 0, 0, 0], ["Rh", "2a", 0, 0, 0.3391], ["Ge", "2a", 0, 0, 0.5771], ["Ge", "4b", 0, 0.5, 0.2358]]}}, "values": {"formation_energy_eV_per_atom": -0.756, "energy_above_hull_meV_per_atom": 0, "cohesive_energy_eV_per_atom": 4.97, "band_gap_eV": 0.0, "states_at_fermi_level_per_eV_per_atom": 0.33, "unenhanced_sommerfeld_coefficient_mJ_per_K2_per_mol_of_atoms": 0.77, "density_g_per_cm3": 7.85, "volume_Å3_per_atom": 19.5, "magnetic_order": "antiferromagnetic", "kind_of_order_is_decided_in_this_method": false, "net_moment_μB_per_formula_unit": 0.0, "dimensions_of_bonding": 3, "is_polar": true, "nearest_neighbours_Å": {"Rh–Ge": 2.4, "Ce–Ge": 3.21}, "neighbours": {"Ce": "12 Ge (4 at 3.21, 4 at 3.24 and 4 at 3.45 Å) and 5 Rh (1 at 3.41 and 4 at 3.51 Å)", "Rh": "5 Ge (1 at 2.40 and 4 at 2.43 Å) and 5 Ce (1 at 3.41 and 4 at 3.51 Å)", "Ge1": "1 Rh at 2.40 Å, 4 Ge at 2.72 Å and 4 Ce at 3.21 Å", "Ge2": "2 Rh at 2.43 Å (130° apart), 2 Ge at 2.72 Å and 4 Ce (2 at 3.24 and 2 at 3.45 Å) [4 more Ge at 3.11 Å]"}, "lowest_mixture_of_other_formulas": [{"formula": "Ce3Rh2Ge7", "space_group": "Cmmm", "share_of_atoms": 0.48, "formation_energy_eV_per_atom": -0.771, "structure_is_from": "Alexandria"}, {"formula": "Ce2Rh3Ge5", "space_group": "Ibam", "share_of_atoms": 0.4, "formation_energy_eV_per_atom": -0.864, "structure_is_from": "the Materials Project"}, {"formula": "Ge", "share_of_atoms": 0.12}], "energy_above_that_mixture_meV_per_atom": -40}, "measured": ["The measured magnetic order is antiferromagnetic, with k = (0, 0, 3/4), at 1.5 K, by neutron diffraction, on a powder (Hillier et al., Physical Review B, 2012).", "The measured ordered moment of its Ce atoms is 0.45 μB, the amplitude of a spin-density wave, at 1.5 K, by neutron diffraction, on a powder (Hillier et al., Physical Review B, 2012). In Ce the orbital moment opposes the spin and is often the larger, so the measured moment can't be compared with a calculated spin, and any nearness of the two is chance.", "The measured Néel temperature is 14.5 K, from the heat capacity, on a polycrystal (Hillier et al., Physical Review B, 2012).", "The measured direction of the moments is along c, at 1.5 K, by neutron diffraction, on a powder (Hillier et al., Physical Review B, 2012).", "The measured Weiss temperature is −28 K, on a polycrystal (quoted by Kawai, thesis, 2008).", "The measured effective moment of the f ion is 2.53 μB, on a polycrystal (quoted by Kawai, thesis, 2008).", "The measured Sommerfeld coefficient is 40 mJ/K² per mole of formula units (quoted by Kimura and Bonalde, arXiv:1201.1648, 2012).", "A real order can be non-collinear, or repeat over a longer distance than any of the few arrangements that are calculated.", "An ordered moment that is measured by neutrons includes the orbital part, and in an antiferromagnet is lowered by zero-point fluctuations of the spins, while a calculated one is the spin within a sphere.", "Measured: Sommerfeld coefficient 8 mJ/(K²·mol of atoms) (BaNiSn3 type).", "Measured: band gap 0 eV (BaNiSn3 type, a metal, no gap)."], "notes_on_the_results": {"notes": ["The relaxed crystal is itself among the listed phases, one from the Materials Project, and the Materials Project or the COD lists a sample in its space group.", "The magnetic order is undecided, since the lowest states are too close to rank with confidence."]}, "run_times": {"relaxation_and_ground_state": ["r²SCAN single point, 7 runs: from 25 s (5 atoms, 512 k-points, light settings) to 4.8 min (10 atoms, 256 k-points, spin-polarised, light settings) on 4 vCPUs (AMD EPYC), summing to 13 min.", "r²SCAN single point, 2 runs (10 atoms, spin-polarised): 64 s (256 k-points, light settings) and 3.4 min (512 k-points) on 16 vCPUs (AMD EPYC).", "r²SCAN relaxation (5 atoms, 400 k-points, spin-polarised, 5 steps): 1.9 min on 4 vCPUs (AMD EPYC).", "r²SCAN single point with band energies (10 atoms, 512 k-points, bands at 314 k-points, spin-polarised): 4.2 min on 16 vCPUs (AMD EPYC).", "Together these used 3.3 vCPU-hours."]}}